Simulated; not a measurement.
{"formula": "MnSeO4", "space_group": "Cmcm", "property": "Bader charges", "method": {"name": "r²SCAN+U (U = 1.7 eV on Mn), with Bader's analysis of the density", "program": "our DFT code", "known_error": "In our tests on over 100 crystals, our DFT code's and VASP's mean charges of an element differed by 0.01 e in the median, and by about 0.3 e at most, in perchlorates, where our DFT code's match a calculation with all the electrons."}, "notes": ["Sites are numbered by element in the order of the structure's list, and are given only where an element's atoms differ by 0.05 e or more.", "A Bader charge is not an oxidation state: in a salt it's usually smaller, and in an alloy it also counts how the atoms share the space.", "Our own script averages the atoms' charges, and gives any maximum of the density on a bond between two like atoms of a non-metal or metalloid to those atoms.", "The remaining notes are on the crystal's structure and ground state.", "In our tests on oxides of divalent Mn or Ni, the gap in r²SCAN with a U was mostly too narrow, by up to 1.8 eV.", "r²SCAN+U can choose the wrong magnetic order, or give one to a crystal that really has none."], "structure": {"cell": {"a": 5.565, "b": 8.361, "c": 6.816}, "sites": [["Mn", "4a", 0, 0, 0], ["Se", "4c", 0, 0.3539, 0.25], ["O", "8f", 0, 0.2485, 0.0489], ["O", "8g", 0.2436, 0.4706, 0.25]], "relaxed_in": "r²SCAN+U (U = 1.7 eV on Mn)", "starting_structure": "a calculated one from the Materials Project"}, "values": {"mean_charges_e": {"Mn": 1.63, "Se": 2.99, "O": -1.16}, "charges_of_unlike_sites_e": {"O1": -1.13, "O2": -1.18}, "mean_basin_volumes_Å3": {"Mn": 10.1, "Se": 8.4, "O": 15.2}}, "ground_state": {"method": "r²SCAN+U", "program": "our DFT code", "energy_above_hull_meV_per_atom": 60, "magnetic_order": "antiferromagnetic"}, "run_times": {"this_property": ["Our DFT code, r²SCAN+U single point with Bader charges (12 atoms, 240 k-points, spin-polarised): 24 s on 16 vCPUs (AMD EPYC)."]}}